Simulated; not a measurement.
{"formula": "CaZn2TeO6", "space_group": "R3", "property": "elastic stiffness", "method": {"name": "r²SCAN, from the stresses under strains of about 1% with the atoms relaxed, at 0 K", "program": "dft", "known_error": "In our tests of r²SCAN on semiconductors and insulators without moments, the bulk modulus was typically 6% from the measured one (167 crystals), and the shear modulus 4%, mostly too high (57)."}, "notes": ["The constants are the independent ones, in Voigt's notation, with x along a and y in the plane of a and b.", "The first three moduli are a polycrystal's, as Hill's means of Reuss's and Voigt's bounds, and they give the sound speeds and the Debye temperature. The hydrostatic bulk modulus is a single crystal's, in the limit of zero pressure. The minimum conductivity is Cahill's estimate of what vibrations alone would carry in the same solid fully disordered, at high temperature, and isn't the crystal's.", "An elastically stable crystal can still have unstable vibrations.", "The values leave out spin–orbit coupling.", "The remaining notes are on the crystal's structure and ground state.", "The gap in r²SCAN is typically 20 to 30% too narrow, by our tests."], "values": {"bulk_modulus_GPa": 137, "shear_modulus_GPa": 56.0, "young_modulus_GPa": 148, "poisson_ratio": 0.32, "elastically_stable": true, "elastic_constants_GPa": {"C11": 240, "C12": 119, "C13": 83.7, "C33": 195, "C44": 53.2, "C14": -2.1, "C15": 19.3}, "density_g_per_cm3": 5.55, "hydrostatic_bulk_modulus_GPa": 135, "bulk_modulus_bounds_GPa": [135, 139], "shear_modulus_bounds_GPa": [52.7, 59.3], "universal_anisotropy_index": 0.65, "bulk_over_shear_modulus": 2.44, "young_moduli_along_x_y_z_GPa": [156, 156, 156], "linear_compressibilities_along_x_y_z_per_TPa": [1.99, 1.99, 3.42], "longitudinal_sound_speed_km_per_s": 6.18, "transverse_sound_speed_km_per_s": 3.18, "mean_sound_speed_km_per_s": 3.56, "debye_temperature_K": 465, "minimum_lattice_thermal_conductivity_W_per_m_K": 1.3}, "structure": {"cell": {"a": 5.33, "c": 14.398}, "sites": [["Ca", "3a", 0, 0, 0], ["Zn", "3a", 0, 0, 0.217], ["Zn", "3a", 0, 0, 0.7251], ["Te", "3a", 0, 0, 0.5113], ["O", "9b", 0.0284, 0.3514, 0.1081], ["O", "9b", 0.0636, 0.6894, 0.2626]], "relaxed_in": "r²SCAN", "starting_structure": "a calculated one from the Alexandria database"}, "ground_state": {"method": "r²SCAN", "program": "dft", "energy_above_hull_meV_per_atom": 67, "magnetic_order": "none"}, "run_times": {"this_property": ["r²SCAN relaxation in a fixed cell for the elastic constants, 5 runs (10 atoms, 196 k-points): from 9 s (4 steps) to 24 s (6 steps) on 16 vCPUs (AMD EPYC), summing to 98 s."]}}